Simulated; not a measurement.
{"formula": "LaMgGeF", "space_group": "P4/nmm", "property": "elastic stiffness", "method": {"name": "r²SCAN, from the stresses under strains of about 1% with the atoms relaxed, at 0 K", "program": "dft", "known_error": "In our tests of r²SCAN on semiconductors and insulators without moments, the bulk modulus was typically 6% from the measured one (167 crystals), and the shear modulus 4%, mostly too high (57). The strained cells have tetrahedra with Blöchl's correction."}, "notes": ["The constants are the independent ones, in Voigt's notation, with x along a and y in the plane of a and b.", "The first three moduli are a polycrystal's, as Hill's means of Reuss's and Voigt's bounds, and they give the sound speeds and the Debye temperature. The hydrostatic bulk modulus is a single crystal's, in the limit of zero pressure. The minimum conductivity is Cahill's estimate of what vibrations alone would carry in the same solid fully disordered, at high temperature, and isn't the crystal's.", "An elastically stable crystal can still have unstable vibrations."], "caution": "The crystal's structure or ground state is in some doubt; see the notes after the results.", "structure": {"origin_choice": 2, "cell": {"a": 4.201, "c": 9.117}, "sites": [["La", "2c", 0.25, 0.25, 0.3327], ["Mg", "2a", 0.75, 0.25, 0], ["Ge", "2c", 0.25, 0.25, 0.8087], ["F", "2b", 0.75, 0.25, 0.5]], "relaxed_in": "r²SCAN", "starting_structure": "a calculated one from the Alexandria database"}, "values": {"bulk_modulus_GPa": 75.4, "shear_modulus_GPa": 49.0, "young_modulus_GPa": 121, "poisson_ratio": 0.23, "elastically_stable": true, "elastic_constants_GPa": {"C11": 155, "C12": 30.3, "C13": 51.9, "C33": 105, "C44": 55.6, "C66": 47.9}, "density_g_per_cm3": 5.26, "hydrostatic_bulk_modulus_GPa": 75.0, "bulk_modulus_bounds_GPa": [75.0, 75.9], "shear_modulus_bounds_GPa": [47.5, 50.5], "universal_anisotropy_index": 0.33, "bulk_over_shear_modulus": 1.54, "young_moduli_along_x_y_z_GPa": [129, 129, 75.9], "linear_compressibilities_along_x_y_z_per_TPa": [3.77, 3.77, 5.79], "longitudinal_sound_speed_km_per_s": 5.17, "transverse_sound_speed_km_per_s": 3.05, "mean_sound_speed_km_per_s": 3.38, "debye_temperature_K": 370, "minimum_lattice_thermal_conductivity_W_per_m_K": 0.85}, "ground_state": {"method": "r²SCAN", "program": "dft", "energy_above_hull_meV_per_atom": 4, "magnetic_order": "none"}, "notes_on_the_results": {"notes": ["The remaining notes are on the crystal's structure and ground state.", "In r²SCAN, a gap as narrow as this crystal's is often half the real one, or less."]}, "run_times": {"this_property": ["r²SCAN relaxation in a fixed cell for the elastic constants, 4 runs (8 atoms, 2,048 k-points): from 32 s to 55 s (both of those: 4 steps) on 16 vCPUs (Intel Xeon), summing to 2.5 min."]}}